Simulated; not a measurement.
{"formula": "CsOH", "space_group": "Cmc2_1", "property": "relaxed structure and ground state", "method": {"name": "r²SCAN", "program": "ABINIT 10.8.3", "in_general": "The crystal is relaxed with density functional theory in ABINIT, a plane-wave PAW code, using r²SCAN, a meta-GGA functional, with spin. DFT starts from a learned potential's guess (PET-MAD or PET-OMat) where that lies near the starting structure, and from the starting structure too where the guess goes far. A few collinear magnetic orders are tried wherever a moment survives, and the relaxation keeps the starting symmetry unless such an order lowers it. All this is at 0 K, for perfectly ordered crystals, without zero-point energy, spin–orbit coupling, a Hubbard U or long-range dispersion forces. ABINIT's PAW files are the JTH set, which was made with PBE.", "caveats": ["With this program's PAW files, the formation energies of some oxides, nitrides and fluorides lay 0.04 to 0.07 eV per atom from another program's in tests.", "At room temperature it is in Cmcm, with each H in one of two places at random. This is an ordered model of it."]}, "values": {"volume_Å3_per_atom": 18.63, "density_g_per_cm3": 4.46, "formation_energy_eV_per_atom": -1.39, "band_gap_eV": 4.51, "least_direct_gap_eV": 4.51, "magnetic_order": "none"}, "structure": {"cell": {"a": 4.334, "b": 11.447, "c": 4.505}, "sites": [["Cs", "4a", 0, 0.1382, 0], ["O", "4a", 0, 0.4062, 0.0311], ["H", "4a", 0, 0.4652, 0.8755]], "relaxed_in": "r²SCAN", "starting_structure": "a calculated one from the Materials Project", "before_relaxation": {"space_group": "Cmc2_1", "cell": {"a": 4.322, "b": 11.383, "c": 4.504}, "sites": [["Cs", "4a", 0, 0.1384, 0], ["O", "4a", 0, 0.4083, 0.0287], ["H", "4a", 0, 0.467, 0.8709]]}}, "notes_on_the_results": {"notes": ["Relaxed CsOH: space group Cmc2_1, 6 atoms in the primitive cell, 18.63 Å³ per atom, 4.46 g/cm³", "Neighbours: Cs has 7 O (3 at 3.07, 2 at 3.27 and 2 at 3.43 Å). O has 1 H at 0.97 Å and 7 Cs (3 at 3.07, 2 at 3.27 and 2 at 3.43 Å). H has 1 O at 0.97 Å, and faces 1 O at 2.14 Å (O–H···O 180°). The shortest Cs–Cs distance is 3.88 Å.", "Formation energy: −1.390 eV per atom, from bcc Cs (space group Im-3m), O₂ molecules and H₂ molecules.", "Magnetism: no moments survive from a start with parallel spins.", "Band gap (r²SCAN): 4.51 eV, direct, at Γ."]}, "run_times": {"this_calculation": ["ABINIT, r²SCAN single point, 2 runs (6 atoms): 68 s (200 k-points) and 77 s (48 k-points, spin-polarised, light settings) on 16 vCPUs (AMD EPYC).", "The learned potential PET-OMat, finite-difference Hessian to precondition DFT's relaxation (6 atoms): 9 s on 4 vCPUs (AMD EPYC).", "ABINIT, r²SCAN relaxation (6 atoms, 48 k-points, 5 steps): 4.8 min on 16 vCPUs (AMD EPYC).", "ABINIT, r²SCAN single point with band energies (6 atoms, 96 k-points, bands at 122 k-points): 82 s on 16 vCPUs (AMD EPYC).", "Together these used 2.3 vCPU-hours."]}}